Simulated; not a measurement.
{"formula": "LaRhIrSnP", "space_group": "P4/nmm", "property": "Bader charges", "method": {"name": "r²SCAN, with Bader's analysis of the density", "program": "our DFT code", "known_error": "In our tests on over 100 crystals, our DFT code's and VASP's mean charges of an element differed by 0.01 e in the median, and by about 0.3 e at most, in perchlorates, where our DFT code's match a calculation with all the electrons."}, "notes": ["A Bader charge is not an oxidation state: in a salt it's usually smaller, and in an alloy it also counts how the atoms share the space.", "Our own script averages the atoms' charges, and gives any maximum of the density on a bond between two like atoms of a non-metal or metalloid to those atoms.", "Electrons between the atoms, as in an electride, count as an atom's unless the density has a maximum there.", "The values leave out spin–orbit coupling."], "structure": {"origin_choice": 2, "cell": {"a": 4.138, "c": 11.008}, "sites": [["La", "2c", 0.25, 0.25, 0.2344], ["Rh", "2c", 0.25, 0.25, 0.6702], ["Ir", "2a", 0.75, 0.25, 0], ["Sn", "2b", 0.75, 0.25, 0.5], ["P", "2c", 0.25, 0.25, 0.8781]], "relaxed_in": "r²SCAN", "starting_structure": "a calculated one from the Open Quantum Materials Database"}, "values": {"mean_charges_e": {"La": 1.58, "Rh": -0.94, "Ir": -0.46, "Sn": 0.08, "P": -0.26}, "mean_basin_volumes_Å3": {"La": 19.9, "Rh": 20.4, "Ir": 18.7, "Sn": 20.5, "P": 14.7}}, "ground_state": {"method": "r²SCAN", "program": "our DFT code", "energy_above_hull_meV_per_atom": 40, "magnetic_order": "none"}, "run_times": {"this_property": ["Our DFT code, r²SCAN single point with Bader charges (10 atoms, 432 k-points): 56 s on 4 vCPUs (Intel Xeon)."]}}